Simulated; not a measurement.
{"material": "amorphous Ge₂₃Se₄₇Te₃₀", "family": "selector and phase-change alloys", "design": {"base": "Se", "second": "Te", "second_percent": 30, "third": "Ge", "third_percent": 23, "fourth": null, "fourth_percent": 0}, "nominal_atomic_percent": {"Ge": 23.0, "Se": 47.0, "Te": 30.0}, "method": "A learned potential (a NEP) cooled 6 melts of about 100 atoms (starting temperature 1200 K) at 0.7 K/ps, under 0.3 GPa, and another, PET-MAD, annealed them. r²SCAN+rVV10 then relaxed each glass's atoms and volume at 0 K. The melts were cooled under a load, which was chosen to bring six trial glasses near their measured densities. So fast a quench leaves more disorder than a real glass has, and the composition may really crystallise or unmix. VASP then calculated the cells in r²SCAN+rVV10 at one k-point, without spin. A cell counts as relaxed if no force is over 0.15 eV/Å. A learned potential proposes how the ions follow a strain or a field, and directions in which it slides are pinned. That can leave one cell's modulus a fifth too high. The moduli are Voigt's averages, an upper bound. Neighbours are counted within 0.4 Å of the sum of their covalent radii but not across four-membered rings, and their means are over the atoms. The mean bond length averages each kind of bond's median. The formation energy is from the elements' crystals and molecules, whose runs had their own cutoff and k-meshes, with no correction. The electrons' responses are plain r²SCAN's. The spectrum is of independent electrons on a finer mesh, with the empty bands raised by HSE06's shift. Tauc's line is fitted where α is 100,000 to 400,000 per cm. The index is at 1550 nm, from that spectrum alone. The index leaves out the defects' absorption, below the Tauc gap or under 0.25 eV in r²SCAN. A nearly gapless cell's index can be a fifth from the others'.", "check_against_measurements": {"summary": "Against measurements on chalcogenide films and glasses, this method's mean error, and its root-mean-square error in a change, were: density 3% low and 4% (32 cases, and 1 with no value); Young's modulus 14% low and 20% (32 cases); index 7% high and 11% (18 cases); dielectric constant κ 4% high and 24% (8 cases, and 2 with no value); Tauc gap 22% low and 29% (27 cases). Over amorphous materials of all sorts, they were 1% high and 2% for 50 bond lengths, and 1% high and 13% for 53 coordination numbers. Between like materials the Tauc gap did no better than predicting no change. There were too few cases to judge dielectric constant κ. No formation energy or thermal conductivity was compared.", "properties": {"density": {"bar": "met", "least_change_taken_as_resolved": "10%"}, "Young's modulus": {"bar": "missed, with an error in a change of 20%, against a bar of 13% and 44% for predicting no change", "least_change_taken_as_resolved": "22%"}, "refractive index": {"bar": "missed, with an error in a change of 11%, against a bar of 3.5% and 22% for predicting no change", "least_change_taken_as_resolved": "13%"}, "mean bond length": {"bar": "missed, with an error in a change of 2.7% among films, against a bar of 2% and 22% for predicting no change", "least_change_taken_as_resolved": "4%"}, "mean coordination number": {"bar": "missed, with an error in a change of 13% (15% among films), against a bar of 10% and 69% for predicting no change", "least_change_taken_as_resolved": "17%"}}, "failed": {"Tauc gap, between like materials": "an error in a change of 29%, against a bar of 9% and 24% for predicting no change"}}, "remarks": ["Tauc's line is fitted to the cells' mean r²SCAN spectrum of independent electrons, raised by that much, where α is 100,000 to 400,000 cm⁻¹."], "density_g_per_cm3": {"mean": 4.674, "standard_error": 0.022, "cells": 6}, "youngs_modulus_gpa": {"mean": 15.781, "standard_error": 0.73, "cells": 6}, "refractive_index": {"mean": 2.91, "standard_error": 0.056, "cells": 4}, "static_dielectric_constant": {"mean": 13.109, "standard_error": 1.677, "cells": 3}, "tauc_gap_ev": {"mean": 1.212, "standard_error": 0.014, "cells": 4}, "mean_coordination": {"mean": 2.483, "standard_error": 0.016, "cells": 6}, "mean_bond_length_angstrom": {"mean": 2.487, "standard_error": 0.003, "cells": 6}, "formation_energy_ev_per_atom": {"mean": -0.09, "standard_error": 0.005, "cells": 6}, "reuss_lower_bound_on_youngs_modulus_gpa": 13.511, "neighbours": {"Ge": {"Se": {"number": 3.319, "median_distance_angstrom": 2.384}, "Te": {"number": 0.645, "median_distance_angstrom": 2.614}}, "Se": {"Ge": {"number": 1.624, "median_distance_angstrom": 2.384}, "Se": {"number": 0.043, "median_distance_angstrom": 2.349}, "Te": {"number": 0.337, "median_distance_angstrom": 2.569}}, "Te": {"Ge": {"number": 0.494, "median_distance_angstrom": 2.614}, "Se": {"number": 0.528, "median_distance_angstrom": 2.569}, "Te": {"number": 1.078, "median_distance_angstrom": 2.78}}}, "spectrum": {"note": "Near and below the gap it includes the defect states that so fast a quench leaves.", "photon_energy_ev": [0.2, 0.7, 1.2, 1.7, 2.2, 2.7, 3.2, 3.7, 4.2], "epsilon_2": [0.0, 0.0, 0.043, 2.082, 5.617, 7.783, 8.413, 7.88, 7.047]}, "notes_on_the_results": {"remarks": ["Cell 2 gave no response to a field. Its Born charges missed their sum rule by over 0.1 e an atom, as a stalled run's can, and it is left out.", "HSE06's highest filled and lowest empty levels at Γ, which may be a defect's, lie 1.25, 1.36, 1.39, 1.27 eV apart in the cells. It puts the six levels on each side of the gap 0.48 eV further apart, on average, than r²SCAN does.", "The cells' own indices are 3.063, 2.835, 2.825, 2.912, and those cells' mean density is 4.669 g/cm³."]}, "run_times": ["melt and quench on a learned NEP in LAMMPS, and an anneal on PET-MAD-S 1.6, 6 runs (100 atoms): 923 to 1,603 s each on 4 vCPUs (AMD EPYC).", "r²SCAN+rVV10 relaxation in VASP, 6 runs (100 atoms): 519 to 2,143 s each on 16 vCPUs (AMD EPYC, Intel Xeon).", "r²SCAN response to a field in VASP, 4 runs (100 atoms): 2,645 to 12,411 s each on 16 vCPUs (AMD EPYC).", "r²SCAN+rVV10 force constants in VASP, 3 runs (100 atoms): 581 to 855 s each on 16 vCPUs (AMD EPYC).", "r²SCAN+rVV10 elastic constants in VASP, 6 runs (100 atoms): 899 to 2,719 s each on 16 vCPUs (AMD EPYC, Intel Xeon).", "HSE06 levels in VASP, 4 runs (100 atoms): 174 to 472 s each on 16 vCPUs (AMD EPYC, Intel Xeon).", "r²SCAN optical spectrum in VASP, 4 runs (100 atoms): 821 to 1,226 s each on 16 vCPUs (AMD EPYC)."]}